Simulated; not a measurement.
{"formula": "V7Cr", "space_group": "I4/mmm", "property": "optical response and colour of a metal", "method": {"name": "r²SCAN", "program": "dft", "known_error": "In our tests on 21 metals, its reflectance near 633 nm missed the measured one by 4 percentage points in the median, but by 19 to 28 in copper, TiN and AuAl₂, and in an earlier test by 38 in VN."}, "notes": ["The spectrum is that of independent particles, without local fields or spin–orbit coupling. The free electrons' damping isn't calculated, but taken as 0.1 eV. The transitions between bands are smeared by 0.1 eV, and their lifetimes, which would smooth peaks and dips, are left out.", "A reflectance is a flat surface's at normal incidence, and the colour is that of its mirror reflection in daylight. They and ε are means over polarisations. The film is free-standing and has that mean ε, and the sunlight is AM1.5G. The sphere is far smaller than the wavelength, and a value for a range is a mean over photon energy. The dip is the lowest clear local minimum from 390 to 750 nm, and its place is only rough.", "These are the figures of the magnetic order that is given, and can change much with that order. The plasma energy and colour can be far off if the moments are false.", "The lowest plasmon is taken as the first energy at which ε₁ rises through zero with an ε₂ under 2, or under 5 if that zero is sharp. The strongest peak of energy loss can lie far higher.", "The remaining notes are on the crystal's structure and ground state.", "r²SCAN puts the magnetic metals Cr, Fe and Co too low in energy beside many of their compounds, so one that has been made can seem unstable, most of all where that element is among its competing phases."], "caution": "The crystal's structure or ground state is in some doubt; see the notes after the results.", "structure": {"cell": {"a": 4.186, "c": 11.874}, "sites": [["V", "2a", 0, 0, 0], ["V", "4e", 0, 0, 0.2489], ["V", "8g", 0, 0.5, 0.1218], ["Cr", "2b", 0, 0, 0.5]], "relaxed_in": "r²SCAN", "starting_structure": "a calculated one from the Alexandria database"}, "values": {"unscreened_plasma_energy_of_free_electrons_eV": 6.14, "least_unscreened_plasma_energy_over_polarisations_eV": 5.38, "polarisation_of_plasmon_and_onset": "across c", "lowest_plasmon_eV": 7.0, "interband_onset_eV": null, "reflectance_percent": {"450 nm": 52, "550 nm": 56, "633 nm": 53, "650 nm": 53}, "permittivity_at_633_nm": {"ε1": 4.8, "ε2": 24}, "dip_in_reflectance": {"wavelength_nm": 430, "reflectance_percent": 51}, "interband_ε2": {"0.5 eV": 82, "0.75 eV": 22, "1 eV": 14, "1.25 eV": 14, "1.5 eV": 17, "2 eV": 23, "3 eV": 22, "5 eV": 7.8}, "colour_CIELAB": {"L*": 79, "a*": -3, "b*": 3, "C*": 4}, "sunlight_absorbed_by_an_opaque_piece_percent": 36, "daylight_through_a_10_nm_film_percent": 17, "width_of_hyperbolic_range_eV": 0.0, "absorption_of_a_small_sphere_in_water_um2_per_um3": {"400 to 700 nm": 10, "700 to 1350 nm": 5.9}, "mean_interband_ε2_from_800_to_2500_nm": 22}, "ground_state": {"method": "r²SCAN", "program": "dft", "energy_above_hull_meV_per_atom": 17, "magnetic_order": "antiferromagnetic", "kind_of_order_is_decided_in_this_method": false}, "notes_on_the_results": {"notes": ["The free electrons' plasma energy is 6.14 eV (6.5 across c and 5.4 along c). The plasmon is given for light polarised across c, where the crystal conducts best. That polarisation's ε₁ first rises through zero at 1.57 eV, but with an ε₂ of 19 that is too damped to count as a plasmon. The lowest zero that is sharp, or has little loss, is the plasmon at 7.00 eV. By axis, the lowest plasmons are: 7.00 eV (a zero at 1.57 eV is too damped) across c and 6.99 eV (a zero at 1.56 eV is too damped) along c.", "Up to 8 eV, the mean ε₂ of the transitions between bands has local peaks of 26 at 2.2 eV, 32 at 3.6 eV and 7.9 at 7.2 eV. For light polarised across c, the ε₂ of the transitions between bands is already over 1 at 0.3 eV, the lowest energy that is looked at, so no onset is given. A clear window, in which it stays under 1 just above the plasmon, is looked for only where the plasmon lies under 5 eV.", "The absorption of a small sphere of it in water has no strong, clear peak between 0.5 and 5 eV, but rises to 28 μm² per μm³ by 5 eV. The sphere's plasmon needs ε₁ near −3.5 and a small ε₂.", "The remaining notes are on the crystal's structure and ground state.", "The magnetic order is undecided, since the lowest states are too close to rank with confidence. DFT often gives a metal weak moments that the real one lacks, so this one's may not be real."]}, "run_times": {"this_property": ["r²SCAN single point with independent-particle optics (8 atoms, 864 k-points, 74 empty bands, spin-polarised): 16 min on 4 vCPUs (AMD EPYC)."]}}